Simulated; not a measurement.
{"formula": "Sr2GaAl3", "space_group": "Pmm2", "property": "electric field gradients and quadrupole couplings", "method": {"name": "r²SCAN", "program": "dft", "known_error": "In our tests on 74 crystals, 83 quadrupole couplings of various elements lay typically 10% from the measured ones, and within 25% four times in five, though small ones can be far off."}, "notes": ["The gradients are for atoms at rest. Vzz is the tensor's principal value of largest size. A coupling is the size of eQVzz/h, for the isotope's tabulated quadrupole moment Q (Stone, IAEA, INDC(NDS)-0833, 2021). A site's number counts its element's sites in the structure's order."], "caution": "Some of these results are doubtful; see the notes after them.", "values": {"sites": {"Sr1": {"Vzz_1e21_V_per_m2": -0.77, "asymmetry": 0.49, "isotope": "87Sr", "quadrupole_coupling_size_MHz": 5.65, "highest_NQR_line_MHz": 0.923}, "Sr2": {"Vzz_1e21_V_per_m2": -0.94, "asymmetry": 0.42, "isotope": "87Sr", "quadrupole_coupling_size_MHz": 6.93, "highest_NQR_line_MHz": 1.14}, "Ga": {"Vzz_1e21_V_per_m2": 5.44, "asymmetry": 0.04, "isotope": "69Ga", "quadrupole_coupling_size_MHz": 22.5, "highest_NQR_line_MHz": 11.3}, "Al1": {"Vzz_1e21_V_per_m2": 2.02, "asymmetry": 0.11, "Vzz_axis": "along b", "isotope": "27Al", "quadrupole_coupling_size_MHz": 7.15, "highest_NQR_line_MHz": 2.14}, "Al2": {"Vzz_1e21_V_per_m2": 1.69, "asymmetry": 0.15, "Vzz_axis": "along b", "isotope": "27Al", "quadrupole_coupling_size_MHz": 5.97, "highest_NQR_line_MHz": 1.78}, "Al3": {"Vzz_1e21_V_per_m2": 2.01, "asymmetry": 0.09, "Vzz_axis": "along b", "isotope": "27Al", "quadrupole_coupling_size_MHz": 7.13, "highest_NQR_line_MHz": 2.14}}}, "structure": {"cell": {"a": 4.439, "b": 4.842, "c": 7.69}, "sites": [["Sr", "1a", 0, 0, 0], ["Sr", "1c", 0.5, 0, 0.4944], ["Ga", "1b", 0, 0.5, 0.3297], ["Al", "1b", 0, 0.5, 0.6588], ["Al", "1d", 0.5, 0.5, 0.168], ["Al", "1d", 0.5, 0.5, 0.8305]], "relaxed_in": "r²SCAN", "starting_structure": "a calculated one from the Alexandria database"}, "ground_state": {"method": "r²SCAN", "program": "dft", "energy_above_hull_meV_per_atom": 18, "magnetic_order": "none"}, "notes_on_the_results": {"notes": ["By Löwdin's projections, Al1's p orbital along the axis of Vzz holds 0.78 electrons, and the two across it 0.76 each on average; Al2's p orbital along the axis of Vzz holds 0.79 electrons, and the two across it 0.74 each on average; Al3's p orbital along the axis of Vzz holds 0.80 electrons, and the two across it 0.78 each on average. These counts move charge from anions to cations, so they compare only between sites with like neighbours, and to about 0.03 electron. In our tests an imbalance of under 0.2 electron followed the gradient poorly.", "At Sr1, Sr2 and Ga, a coarser mesh of k-points may change the gradient by up to a quarter, or by 0.04 × 10²¹ V/m² where it is small."]}, "run_times": {"this_property": ["r²SCAN single point with electric field gradients (6 atoms, 2,464 k-points): 15 s on 16 vCPUs (AMD EPYC).", "r²SCAN single point with electric field gradients (6 atoms, 1,080 k-points): 23 s on 4 vCPUs (AMD EPYC).", "r²SCAN single point (6 atoms, 540 k-points): 19 s on 4 vCPUs (AMD EPYC).", "Together these used 6.8 vCPU-minutes."]}}